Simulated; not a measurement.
{"fragment": "SiN", "formula": "SiN", "face": "Ru(10-15)", "about": "Part of a survey of atoms and small clusters of C, B, Si and P, some with N or O, which a precursor or co-reactant might leave in the thermal atomic layer deposition of Ru on itself. The slab was cut from the crystal at rev-vdW-DF2's lattice (a = 2.711, c = 4.276 Å), and is 7.2 Å thick, with its lowest 50% of atoms held. It has narrow (0001) terraces, between steps of both close-packed sorts. In rev-vdW-DF2's tests of this slab with Cl, CO and an adatom, a finer k-mesh than the energies' moved an energy of adsorption by up to 0.01 eV (0.6%), a wider cell (where the site was the same) by 0.01 eV (0.6%), and more held layers by 0.13 eV (7.0%), where the percentages are of those energies' mean size.", "method": "Plane-wave PAW DFT. rev-vdW-DF2 made the structures and vibrations, from starts that learned potentials proposed, and r²SCAN+rVV10, optB88-vdW and RPBE are single points on those structures. optB88-vdW is close kin to rev-vdW-DF2, so their agreement shows little, and RPBE has no dispersion, so it binds large fragments too weakly. A star marks what is adsorbed. Each fragment is alone in its cell on a clean face, where a film that grows is crowded and rough. Energies are electronic, with no zero-point energy unless they say so. The slab is Ru80, with its lowest 40 atoms held, in a cell of 1.35 nm² by 22.5 Å, with a dipole correction. Its k-mesh is 2×2 shifted for structures and 3×3 for energies, which are extrapolated from a Gaussian smearing of 0.2 eV. Each energy had a search for lower electronic states. rev-vdW-DF2's also tested for a magnet, and the other methods have spin only where it found one. Free molecules and solids were relaxed in rev-vdW-DF2 too, in cells and meshes of their own, and each method has one cutoff for them and the slab. Atoms count as bonded within 1.22 times the sum of their covalent radii plus 0.1 Å, and hollows of different stacking aren't told apart. Wavenumbers are with the slab held still, so by the reduced mass the stretch of a bond to one of its atoms is too low, by up to about half where that atom is much the lighter.", "search": "The learned potential PET-MAD relaxed 40 starts, which were made by docking it at random sites. It then tried 16 changes to the lowest. Another learned potential relaxed 48 more starts. DFT relaxed 2 of the proposed structures.", "known_errors": ["Against 9 binding energies of H, O and small molecules on Ru, Rh and Ir, derived from measurements, the mean absolute error was 0.33 eV (29% of the mean size) in rev-vdW-DF2, 0.49 (43%) in r²SCAN+rVV10, 0.33 (29%) in optB88-vdW and 0.29 (25%) in RPBE. In rev-vdW-DF2, all of them were too strong. RPBE's error is mostly that of NH₃ and two alkanes, which it binds too weakly or not at all. In rev-vdW-DF2, 7 differences between them of over 0.2 eV (0.61 on average) were 25% off, and 100% had the right sign. So rev-vdW-DF2 missed our pass mark (0.2 eV and 25%, with differences under 50% off and 85% right in sign). Trends between faces are barely tested. No measured case had a halogen, a precursor or a large ligand, or was on Mo or a compound.", "No measured case had B, Si, P, a bare cluster or a C–C scission, and the error in an energy of formation grows with each atom.", "A random 75 early fragments were searched again, about three times as hard and from another seed. In rev-vdW-DF2 that found a state over 0.1 eV lower (3% of a mean formation energy) in 6 of them, by at most 0.8 eV. The larger ones among them had had about 50 to 65 starts on PET-MAD, where later ones have 112."], "formation_energy_eV": {"reaction": "NH3(g) + SiH4(g) → SiN* + 3.5 H2(g)", "rev-vdW-DF2": -1.94, "r²SCAN+rVV10": -2.0, "optB88-vdW": -1.8, "RPBE": -1.22, "range": "0.78 eV, 45% of their mean size (0.20 eV without RPBE)", "signs": "agree"}, "in_rev-vdW-DF2": {"bonded": "N to 2 Ru; Si to 5 Ru", "bonds_to_the_slab_Å": {"N1–Ru(s)": [1.99, 1.99], "Si2–Ru(s)": [2.37, 2.43, 2.43, 2.86, 2.86]}, "own_bonds_Å": {"N1–Si2": 1.75}, "bader_charge_e": -0.24, "bader_charges_e": {"N1": -1.39, "Si2": 1.16}, "work_function_eV": {"clean": 4.87, "with_it": 4.96}, "d_band_centre_of_the_bonded_atoms_when_clean_eV": -1.45, "largest_move_of_a_slab_atom_Å": 0.1, "wavenumbers_cm-1": "178 214 291 314 480 725", "poses_and_their_eV_above_it_on_the_structures_mesh": [["N to 2 Ru; Si to 5 Ru", 0.0], ["N to 2 Ru; Si to 5 Ru", 0.16]], "structure_Å": "N1 0.00 0.00 1.13; Si2 -1.59 -0.17 0.44; Ru(s) 0.73 1.43 -0.05; Ru(s) 1.02 -1.24 -0.05; Ru(s) -1.55 1.25 -1.53; Ru(s) -1.24 -1.56 -1.53; Ru(s) -3.67 -0.40 -0.67"}, "run_times": ["a search for a fragment's poses with the learned potential PET-MAD (82 atoms): 111 s on 16 vCPUs (AMD EPYC).", "relaxations with a learned potential, and not DFT (82 atoms): 12 s on one shared H100.", "rev-vdW-DF2 relaxation of a slab, 3 runs (80 to 82 atoms): 45 to 157 s each on 16 vCPUs (AMD EPYC, Intel Xeon).", "rev-vdW-DF2 single point on a slab, with a search for lower electronic states, 3 runs (80 to 82 atoms): 29 to 1,327 s each on 16 vCPUs (AMD EPYC, Intel Xeon).", "r²SCAN+rVV10 single point on a slab, with a search for lower electronic states, 2 runs (80 to 82 atoms): 156 to 275 s each on 16 vCPUs (AMD EPYC, Intel Xeon).", "optB88-vdW single point on a slab, with a search for lower electronic states, 2 runs (80 to 82 atoms): 54 to 133 s each on 16 vCPUs (AMD EPYC, Intel Xeon).", "RPBE single point on a slab, with a search for lower electronic states, 2 runs (80 to 82 atoms): 37 to 127 s each on 16 vCPUs (AMD EPYC, Intel Xeon).", "rev-vdW-DF2 force constants of an adsorbate by finite differences in the DFT code (82 atoms): 365 s on 16 vCPUs (AMD EPYC)."]}